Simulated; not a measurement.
{"formula": "C14H20N4S", "space_group": "P2_1", "property": "electric field gradients and quadrupole couplings", "method": {"name": "r²SCAN+rVV10", "program": "dft", "known_error": "In our tests on 74 crystals, 83 quadrupole couplings of various elements lay typically 10% from the measured ones, and within 25% four times in five, though small ones can be far off."}, "notes": ["The gradients are for atoms at rest. Vzz is the tensor's principal value of largest size. A coupling is the size of eQVzz/h, for the isotope's tabulated quadrupole moment Q (Stone, IAEA, INDC(NDS)-0833, 2021). A site's number counts its element's sites in the structure's order.", "Our tests had no ²H, and no ¹⁴N in a molecule. Where water or a CH₃, NH₃ or NH₄ group turns, a measured coupling is an average, and can be far smaller.", "The remaining notes are on the crystal's structure and ground state.", "In a crystal of molecules, the gap in r²SCAN+rVV10 was typically 35 to 45% narrower than by G₀W₀ in our tests."], "caution": "Some of these results are doubtful; see the notes after them.", "structure": {"cell": {"a": 8.355, "b": 4.691, "c": 17.418, "beta": 92.07}, "sites": [["C", "2a", 0.0096, -0.0186, 0.3475], ["C", "2a", 0.0683, 0.0995, 0.425], ["C", "2a", 0.081, 0.2748, 0.236], ["C", "2a", 0.1465, 0.6509, 0.9752], ["C", "2a", 0.2387, 0, 0.4453], ["C", "2a", 0.24, 0.2254, 0.8105], ["C", "2a", 0.2583, 0.4359, 0.8718], ["C", "2a", 0.2795, 0.8271, 0.988], ["C", "2a", 0.2811, 0.9677, 0.3027], ["C", "2a", 0.3, 0.1159, 0.5225], ["C", "2a", 0.3472, 0.0803, 0.3798], ["C", "2a", 0.3647, 0.1757, 0.7536], ["C", "2a", 0.3969, 0.6006, 0.8804], ["C", "2a", 0.4066, 0.7995, 0.9395], ["H", "2a", 0.0135, 0.5363, 0.5305], ["H", "2a", 0.008, 0.7476, 0.349], ["H", "2a", 0.0198, 0.1285, 0.8476], ["H", "2a", 0.0457, 0.6651, 0.0127], ["H", "2a", 0.0665, 0.3331, 0.4219], ["H", "2a", 0.1102, 0.5558, 0.6681], ["H", "2a", 0.2239, 0.0489, 0.569], ["H", "2a", 0.2364, 0.7656, 0.4487], ["H", "2a", 0.2802, 0.7341, 0.3025], ["H", "2a", 0.2806, 0.978, 0.0352], ["H", "2a", 0.3018, 0.3493, 0.5219], ["H", "2a", 0.3284, 0.0047, 0.7146], ["H", "2a", 0.3519, 0.0386, 0.2552], ["H", "2a", 0.3573, 0.3135, 0.3767], ["H", "2a", 0.3832, 0.3703, 0.7204], ["H", "2a", 0.422, 0.0425, 0.5363], ["H", "2a", 0.4681, -0.0037, 0.391], ["H", "2a", 0.4797, 0.1208, 0.782], ["H", "2a", 0.4965, 0.5759, 0.8429], ["H", "2a", 0.5133, 0.9296, 0.9471], ["N", "2a", 0.068, 0.8829, 0.7559], ["N", "2a", 0.1062, 0.082, 0.8076], ["N", "2a", 0.1184, 0.0663, 0.288], ["N", "2a", 0.1354, 0.4604, 0.919], ["S", "2a", 0.21, 0.3847, 0.1683]], "relaxed_in": "r²SCAN+rVV10", "starting_structure": "a measured one from the Crystallography Open Database"}, "values": {"sites": {"C1": {"Vzz_1e21_V_per_m2": 2.93, "asymmetry": 0.44}, "C2": {"Vzz_1e21_V_per_m2": -0.31, "asymmetry": 0.64}, "C3": {"Vzz_1e21_V_per_m2": 2.17, "asymmetry": 0.32}, "C4": {"Vzz_1e21_V_per_m2": 3.57, "asymmetry": 0.6}, "C5": {"Vzz_1e21_V_per_m2": 0.18, "asymmetry": 0.39}, "C6": {"Vzz_1e21_V_per_m2": -2.2, "asymmetry": 0.88}, "C7": {"Vzz_1e21_V_per_m2": 2.19, "asymmetry": 0.61}, "C8": {"Vzz_1e21_V_per_m2": 3.13, "asymmetry": 0.02}, "C9": {"Vzz_1e21_V_per_m2": 2.97, "asymmetry": 0.46}, "C10": {"Vzz_1e21_V_per_m2": 0.31, "asymmetry": 0.43}, "C11": {"Vzz_1e21_V_per_m2": -0.28, "asymmetry": 0.74}, "C12": {"Vzz_1e21_V_per_m2": 1.03, "asymmetry": 0.81}, "C13": {"Vzz_1e21_V_per_m2": 2.91, "asymmetry": 0.11}, "C14": {"Vzz_1e21_V_per_m2": 3.72, "asymmetry": 0.07}, "H1": {"Vzz_1e21_V_per_m2": 2.77, "asymmetry": 0.02, "isotope": "2H", "quadrupole_coupling_size_MHz": 0.191, "highest_NQR_line_MHz": 0.144}, "H2": {"Vzz_1e21_V_per_m2": 2.62, "asymmetry": 0.06, "isotope": "2H", "quadrupole_coupling_size_MHz": 0.181, "highest_NQR_line_MHz": 0.139}, "H3": {"Vzz_1e21_V_per_m2": 2.54, "asymmetry": 0.1, "isotope": "2H", "quadrupole_coupling_size_MHz": 0.175, "highest_NQR_line_MHz": 0.136}, "H4": {"Vzz_1e21_V_per_m2": 2.7, "asymmetry": 0.06, "isotope": "2H", "quadrupole_coupling_size_MHz": 0.187, "highest_NQR_line_MHz": 0.143}, "H5": {"Vzz_1e21_V_per_m2": 2.71, "asymmetry": 0.01, "isotope": "2H", "quadrupole_coupling_size_MHz": 0.187, "highest_NQR_line_MHz": 0.141}, "H6": {"Vzz_1e21_V_per_m2": 2.78, "asymmetry": 0.05, "isotope": "2H", "quadrupole_coupling_size_MHz": 0.192, "highest_NQR_line_MHz": 0.146}, "H7": {"Vzz_1e21_V_per_m2": 2.77, "asymmetry": 0.02, "isotope": "2H", "quadrupole_coupling_size_MHz": 0.192, "highest_NQR_line_MHz": 0.145}, "H8": {"Vzz_1e21_V_per_m2": 2.64, "asymmetry": 0.01, "isotope": "2H", "quadrupole_coupling_size_MHz": 0.183, "highest_NQR_line_MHz": 0.137}, "H9": {"Vzz_1e21_V_per_m2": 2.65, "asymmetry": 0.07, "isotope": "2H", "quadrupole_coupling_size_MHz": 0.183, "highest_NQR_line_MHz": 0.141}, "H10": {"Vzz_1e21_V_per_m2": 2.8, "asymmetry": 0.06, "isotope": "2H", "quadrupole_coupling_size_MHz": 0.194, "highest_NQR_line_MHz": 0.148}, "H11": {"Vzz_1e21_V_per_m2": 2.78, "asymmetry": 0.03, "isotope": "2H", "quadrupole_coupling_size_MHz": 0.192, "highest_NQR_line_MHz": 0.145}, "H12": {"Vzz_1e21_V_per_m2": 2.82, "asymmetry": 0.02, "isotope": "2H", "quadrupole_coupling_size_MHz": 0.195, "highest_NQR_line_MHz": 0.147}, "H13": {"Vzz_1e21_V_per_m2": 2.74, "asymmetry": 0.05, "isotope": "2H", "quadrupole_coupling_size_MHz": 0.19, "highest_NQR_line_MHz": 0.145}, "H14": {"Vzz_1e21_V_per_m2": 2.7, "asymmetry": 0.01, "isotope": "2H", "quadrupole_coupling_size_MHz": 0.186, "highest_NQR_line_MHz": 0.14}, "H15": {"Vzz_1e21_V_per_m2": 2.79, "asymmetry": 0.03, "isotope": "2H", "quadrupole_coupling_size_MHz": 0.193, "highest_NQR_line_MHz": 0.146}, "H16": {"Vzz_1e21_V_per_m2": 2.79, "asymmetry": 0.02, "isotope": "2H", "quadrupole_coupling_size_MHz": 0.193, "highest_NQR_line_MHz": 0.146}, "H17": {"Vzz_1e21_V_per_m2": 2.75, "asymmetry": 0.02, "isotope": "2H", "quadrupole_coupling_size_MHz": 0.19, "highest_NQR_line_MHz": 0.143}, "H18": {"Vzz_1e21_V_per_m2": 2.64, "asymmetry": 0.03, "isotope": "2H", "quadrupole_coupling_size_MHz": 0.183, "highest_NQR_line_MHz": 0.138}, "H19": {"Vzz_1e21_V_per_m2": 2.84, "asymmetry": 0.06, "isotope": "2H", "quadrupole_coupling_size_MHz": 0.196, "highest_NQR_line_MHz": 0.15}, "H20": {"Vzz_1e21_V_per_m2": 2.82, "asymmetry": 0.04, "isotope": "2H", "quadrupole_coupling_size_MHz": 0.195, "highest_NQR_line_MHz": 0.148}, "N1": {"Vzz_1e21_V_per_m2": 9.13, "asymmetry": 0.44, "Vzz_axis": "at 21° to its shortest bond (to N)", "isotope": "14N", "quadrupole_coupling_size_MHz": 4.51, "highest_NQR_line_MHz": 3.88}, "N2": {"Vzz_1e21_V_per_m2": 3.71, "asymmetry": 0.16, "Vzz_axis": "towards a neighbouring N", "isotope": "14N", "quadrupole_coupling_size_MHz": 1.83, "highest_NQR_line_MHz": 1.45}, "N3": {"Vzz_1e21_V_per_m2": -9.06, "asymmetry": 0.11, "Vzz_axis": "at 85° to its shortest bond (to C)", "isotope": "14N", "quadrupole_coupling_size_MHz": 4.48, "highest_NQR_line_MHz": 3.48}, "N4": {"Vzz_1e21_V_per_m2": -9.53, "asymmetry": 0.24, "Vzz_axis": "at 57° to its shortest bond (to C)", "isotope": "14N", "quadrupole_coupling_size_MHz": 4.71, "highest_NQR_line_MHz": 3.81}, "S": {"Vzz_1e21_V_per_m2": 20.9, "asymmetry": 0.52, "isotope": "33S", "quadrupole_coupling_size_MHz": 35.1, "highest_NQR_line_MHz": 18.3}}}, "ground_state": {"method": "r²SCAN+rVV10", "program": "dft", "energy_above_hull_meV_per_atom": 169, "magnetic_order": "none"}, "notes_on_the_results": {"notes": ["By Löwdin's projections, N1's p orbital along the axis of Vzz holds 0.99 electrons, and the two across it 1.45 each on average; N3's p orbital along the axis of Vzz holds 1.58 electrons, and the two across it 1.17 each on average; N4's p orbital along the axis of Vzz holds 1.61 electrons, and the two across it 1.15 each on average. These counts move charge from anions to cations, so they compare only between sites with like neighbours, and to about 0.03 electron. In our tests such counts followed large changes of a gradient, but not always those of about 10%.", "Where the asymmetry is near 1, Vzz's sign and axis say little."]}, "run_times": {"this_property": ["r²SCAN+rVV10 single point with electric field gradients (78 atoms, 70 k-points): 31 s on 16 vCPUs (AMD EPYC).", "r²SCAN+rVV10 single point (78 atoms, 70 k-points): 50 s on 16 vCPUs (AMD EPYC).", "Together these used 22 vCPU-minutes."]}}